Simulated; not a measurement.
{"formula": "SrAu2InAl", "space_group": "P4/nmm", "property": "Mössbauer parameters", "of": {"nucleus": "197Au"}, "method": {"name": "r²SCAN", "program": "dft", "known_error": "Those of linear gold(I) were 11 to 38% too small, and those of square-planar gold(III) up to 1.9 mm/s off, most of all where the measured one is near zero."}, "notes": ["Spin–orbit coupling is left out, which can move the gradients at and beside Au and In. In our tests it moved some heavy elements' by next to nothing, and Bi's in Bi₂Se₃ by over half.", "The line was fitted to shifts from −1.47 to +2.45 mm/s, so one outside that range may be further off."], "structure": {"origin_choice": 2, "cell": {"a": 4.581, "c": 10.913}, "sites": [["Sr", "2c", 0.25, 0.25, 0.2398], ["Au", "2a", 0.75, 0.25, 0], ["Au", "2c", 0.25, 0.25, 0.6575], ["In", "2b", 0.75, 0.25, 0.5], ["Al", "2c", 0.25, 0.25, 0.8881]], "relaxed_in": "r²SCAN", "starting_structure": "a calculated one from the Open Quantum Materials Database"}, "values": {"sites": {"Au1": {"isomer_shift_mm_per_s": null, "quadrupole_splitting_mm_per_s": 0.94, "Vzz_1e21_V_per_m2": 8.85, "asymmetry": 0, "Vzz_axis": "along c"}, "Au2": {"isomer_shift_mm_per_s": null, "quadrupole_splitting_mm_per_s": -0.65, "Vzz_1e21_V_per_m2": -6.13, "asymmetry": 0, "Vzz_axis": "along c (towards a neighbouring Al)"}}}, "ground_state": {"method": "r²SCAN", "program": "dft", "energy_above_hull_meV_per_atom": 0, "magnetic_order": "none"}, "notes_on_the_results": {"notes": ["The parameters are for atoms at rest. Velocities are for the γ ray of 77.3 keV. The splitting has the sign of eQVzz, for the ground level's tabulated quadrupole moment Q of +547 mb (Stone, IAEA, INDC(NDS)-0833, 2021). A site's number counts its element's sites in the structure's order.", "At Au1 the isomer shift comes out as +4.84 mm/s.", "At Au2 the isomer shift comes out as +4.81 mm/s.", "By Löwdin's projections in the DFT code, Au1's d orbitals hold 9.61 electrons, and dxy + dx²−y² − (dxz + dyz)/2 − dz² is −0.01, with z along the axis of Vzz; Au2's d orbitals hold 9.62 electrons, and dxy + dx²−y² − (dxz + dyz)/2 − dz² is +0.02, with z along the axis of Vzz. These counts move charge from anions to cations, so they compare only between sites with like neighbours, and to about 0.03 electron. A positive imbalance makes Vzz more positive, but uneven p orbitals, which aren't counted, often outweigh it.", "The isomer shift is against a source in Pt, from the density at the nucleus by a straight line that is fitted to the measured shifts of 12 sites. It misses those by nearly a fifth of their range, so the shift isn't given as a value."]}, "run_times": {"this_property": ["r²SCAN single point with electric field gradients (10 atoms, 1,690 k-points): 70 s on 4 vCPUs (Intel Xeon).", "r²SCAN single point with electric field gradients on a coarser k-mesh as a check (10 atoms, 784 k-points): 50 s on 4 vCPUs (Intel Xeon).", "r²SCAN single point (10 atoms, 384 k-points): 23 s on 4 vCPUs (AMD EPYC).", "Together these used 9.5 vCPU-minutes."]}}